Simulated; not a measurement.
{"property": "XPS core-level shifts at a defect", "host": "Hf₀.₅Zr₀.₅O₂ in hafnia's polar orthorhombic form, with Hf and Zr in alternate (001) planes", "formula": "HfZrO4", "space_group": "Pc", "defect": "an interstitial H", "symbol": "H_i(-1)", "charge": -1, "series": ["Core-level shifts of the host's atoms around an interstitial guest in Hf₀.₅Zr₀.₅O₂ in hafnia's polar orthorhombic form, with Hf and Zr in alternate (001) planes"], "method": "Every value is calculated by DFT, and not measured, in the plane-wave PAW program VASP 6.6.1. The cell has 144 sites, on a lattice from r²SCAN in our DFT code, with one mean-value k-point, a cutoff of 410 eV and the PAW files H, Hf_sv_GW, O and Zr_sv. The start is the lowest state of this charge in an earlier search of many sites, shapes and spins, in r²SCAN and HSE06. Its relaxation is in the meta-GGA r²SCAN, as a closed shell. That state's bonds, charges and core levels are used to choose at most three atoms, within 5.5 Å of the defect. On that structure, r²SCAN, the screened hybrid HSE06 and the GGA PBEsol give each one's binding energy as the difference of two total energies (ΔSCF), without and with a whole core hole. Its electron leaves the cell, the valence electrons relax, and the atoms and the other core electrons are held. The hole has no spin, and there is no spin–orbit coupling. Such an energy holds a constant of the PAW file, so only its shift is given, from a reference in the same supercell. Our own code aligns each cell with the perfect one by its far atoms' core levels, and takes out the potential of a charged defect's images, as Kumagai and Oba's point charges (Phys. Rev. B 89, 195205) in the crystal's calculated static permittivity. Bader charges are from critic2, with the smooth valence density summed in the whole density's basins, so they can differ from all-electron ones. The warm-ups start from neutral atoms' density, which in a charged cell draws a harmless warning from VASP's mixer (BRMIX).", "definitions": "A positive shift is to a higher binding energy. It's that between two peaks of one sample, with one Fermi level, in the limit of few defects. A defect that moves the Fermi level also moves all the peaks together, which isn't counted. A charged defect's own potential is counted, with no screening by free carriers or by a nearby defect of the other sign. The initial-state part is from the Kohn–Sham core level in the ground state, and the screening part is the rest, which is negative where the electrons screen the hole better than at the reference. The final state is the one that an SCF with a closed shell reached, and there are no satellites, widths or intensities. Few atoms lie beside a dilute defect, so a shift doesn't show that its peak could be seen. A small v is a vacancy.", "lab_check": "This method missed its lab check, whose mark was a mean miss of 25%. On 36 shifts of a host's atom with one or two known bonds changed, r²SCAN's mean miss was 0.63 eV, or 56% of the measured shifts' mean size (59% in HSE06 and 52% in PBEsol). Of the 34 that were measured at 0.3 eV or more, it gave 33 the right sign and 1 almost no shift, but it gave the smaller shift of Si–H in silicon the wrong sign. All are lines of O, C, Si, Ge or As, so no metal's line was checked, and none was measured at a lone defect in a bulk crystal. They are of the same bond at a surface, at an interface or in a film, where its strain, screening and charge differ. Our shift was too large in 13 of the 14 where our defect was charged (mostly O–H), and too small in 15 of the 22 where it was neutral. On 6 shifts between two forms of a guest, mostly in heavily doped or implanted samples, r²SCAN's mean miss was 2.55 eV (89%), with every sign right. Most of that miss is from two shifts in SiO₂ between forms of opposite charge, which it made about 2.5 times too large.", "known_error": "In our tests in r²SCAN, a cell about twice as large moved 35 shifts at 16 charged defects by a mean 0.02 eV (1.5% of their mean size) and at most 0.08, and 12 shifts at 6 neutral ones by a mean 0.04 eV (6%) and at most 0.15, at a deep defect in silicon. A cutoff of 600 eV with harder PAW files for the light elements moved 20 shifts by a mean 0.01 eV (0.7%). Like atoms' core levels in the perfect cells differ by up to 0.04 eV, and mostly by under 0.01, so a shift of under 0.1 eV means little. Searching 61 defects again, with three times the random moves, found a lower state at 7 of their 183 stable charges (4%).", "notes": ["H has no core level.", "In our tests on a few gas molecules, this PAW file for Hf, with its frozen core, made Hf 4f shifts from the HfO₂ molecule's line about 0.3 eV (19%) larger than all-electron ΔSCF's in PySCF."], "lines": [{"line": "Hf 4f", "atom": "Hf3", "which": "the Hf whose bonds the defect changes most, or one of several such, which is on or near a site of its own, 2.0 Å from the nearest part of the defect", "neighbours_in_r²SCAN": "1 H at 2.02 Å and 7 O at 2.07 to 2.40 Å", "Bader_charge_in_r²SCAN_e": 2.6, "against": "the line of Hf in the perfect crystal", "shift_eV": {"r²SCAN": -0.26, "HSE06": -0.28, "PBEsol": -0.26}, "agreement_between_methods": "The three methods agree on the sign. They span 0.02 eV, or 8% of their mean size.", "parts_in_r²SCAN_eV": {"initial_state": -0.11, "screening": -0.15}, "alignment_and_images_included_in_r²SCAN_eV": -0.1, "reference_sites_in_r²SCAN": [{"neighbours": "7 O at 2.04 to 2.25 Å", "Bader_charge_e": 2.66}]}, {"line": "O 1s", "atom": "O4", "which": "the O whose bonds the defect changes most, or one of several such, which is on or near a site of its own, 2.1 Å from the nearest part of the defect", "neighbours_in_r²SCAN": "2 Hf at 2.07 to 2.26 Å, 2 Zr at 2.13 to 2.49 Å and 2 O at 2.52 Å", "Bader_charge_in_r²SCAN_e": -1.33, "against": "the line of O on the same kind of site in the perfect crystal", "shift_eV": {"r²SCAN": -0.19, "HSE06": -0.17, "PBEsol": -0.14}, "shift_from_the_mean_line_of_all_its_sites_eV": {"r²SCAN": -0.41, "HSE06": -0.41, "PBEsol": -0.37}, "agreement_between_methods": "The three methods agree on the sign. They span 0.05 eV, or 30% of their mean size.", "parts_in_r²SCAN_eV": {"initial_state": -0.09, "screening": -0.1}, "alignment_and_images_included_in_r²SCAN_eV": -0.1, "reference_sites_in_r²SCAN": [{"share": 0.25, "neighbours": "2 Hf at 2.12 to 2.24 Å and 2 Zr at 2.15 to 2.26 Å", "Bader_charge_e": -1.34, "shift_from_the_mean_eV": 0.21}, {"share": 0.25, "neighbours": "2 Hf at 2.13 to 2.25 Å and 2 Zr at 2.13 to 2.26 Å", "Bader_charge_e": -1.34, "shift_from_the_mean_eV": 0.23}, {"is_this_atom's": true, "share": 0.25, "neighbours": "2 Hf at 2.04 to 2.13 Å and 1 Zr at 2.17 Å", "Bader_charge_e": -1.32, "shift_from_the_mean_eV": -0.22}, {"share": 0.25, "neighbours": "2 Zr at 2.04 to 2.16 Å and 1 Hf at 2.13 Å", "Bader_charge_e": -1.32, "shift_from_the_mean_eV": -0.22}]}, {"line": "Zr 3d", "atom": "Zr2", "which": "the Zr whose bonds the defect changes most, or one of several such, which is on or near a site of its own, 1.9 Å from the nearest part of the defect", "neighbours_in_r²SCAN": "1 H at 1.95 Å and 7 O at 2.07 to 2.29 Å", "Bader_charge_in_r²SCAN_e": 2.59, "against": "the line of Zr in the perfect crystal", "shift_eV": {"r²SCAN": -0.55, "HSE06": -0.61, "PBEsol": -0.53}, "agreement_between_methods": "The three methods agree on the sign. They span 0.08 eV, or 14% of their mean size.", "parts_in_r²SCAN_eV": {"initial_state": -0.36, "screening": -0.19}, "alignment_and_images_included_in_r²SCAN_eV": -0.1, "reference_sites_in_r²SCAN": [{"neighbours": "7 O at 2.04 to 2.26 Å", "Bader_charge_e": 2.67}]}], "structure_in_r²SCAN": {"shape": "One H lies between the sites, with 1 Zr at 1.95 Å, 1 Hf at 2.02 Å and 5 O at 2.12 to 2.33 Å. Of the host's other atoms, these have drawn together: Zr–O from 3.23 to 2.49 Å.", "largest_force_eV_per_Å": 0.03, "triplet_above_the_closed_shell_at_this_structure_and_k_point_eV": 4.02, "nearest_and_most_shifted_atoms": {"columns": "atom, x, y and z (Å from the defect's middle), Bader charge (e), and initial-state shift (eV; Hf 4f, O 1s and Zr 3d) from its own site in the perfect crystal, or for one of the defect's own atoms from its reference", "rows": ["H1 0.000 0.000 0.000 -0.51 –", "Zr2 0.178 0.171 1.932 +2.59 -0.36", "Hf3 -1.968 0.128 -0.442 +2.60 -0.11", "O4 -0.593 -1.202 -1.645 -1.33 -0.09", "O5 -0.957 1.740 0.819 -1.32 -0.33", "O6 -1.638 -0.826 1.372 -1.31 +0.07", "O7 1.833 1.195 0.752 -1.33 -0.05", "O8 1.047 -1.611 1.325 -1.32 -0.14", "O9 -1.006 1.455 -1.770 -1.35 +0.02", "Hf10 0.532 2.448 -0.510 +2.65 -0.09", "O11 1.581 1.096 -1.793 -1.35 -0.11", "Hf12 0.518 -2.544 -0.519 +2.65 +0.10", "O13 2.209 -1.502 -1.230 -1.33 +0.00", "Zr14 0.195 0.119 -3.119 +2.67 -0.10", "Hf15 3.174 0.158 -0.518 +2.65 -0.07", "O16 -3.035 -1.502 -1.143 -1.32 -0.13", "O17 -3.498 1.102 0.736 -1.34 -0.25", "O18 -1.055 1.507 3.316 -1.34 -0.22", "O19 -0.373 -0.883 3.837 -1.32 -0.25", "Zr20 -2.465 2.525 2.032 +2.66 -0.36", "O21 -1.083 -3.672 -1.757 -1.32 -0.24", "O22 -1.626 4.284 1.349 -1.32 -0.23"]}, "primitive_cell_Å": ["0.0000 5.0511 0.0000", "-0.0077 0.0000 5.0781", "5.2654 0.0000 -0.0080"], "supercell_matrix": [[-2, 1, -1], [1, -2, -1], [-1, -2, 1]], "nearest_image_Å": 12.5}, "run_times": ["r²SCAN relaxation in VASP, with core levels and a triplet's single point (145 atoms): 921 s on 16 vCPUs (AMD EPYC).", "r²SCAN relaxation of the perfect cell in VASP, with core levels (144 atoms): 748 s on 16 vCPUs (AMD EPYC).", "r²SCAN single point in VASP, and its Bader charges in critic2, 2 runs (144 to 145 atoms): 188 to 243 s each on 16 vCPUs (AMD EPYC, Intel Xeon).", "r²SCAN single points without a core hole and with each, in VASP, from a semilocal warm-up, 4 runs (144 to 145 atoms): 438 to 1,071 s each on 16 vCPUs (AMD EPYC, Intel Xeon).", "HSE06 single point without a core hole, in VASP, from a semilocal warm-up, 2 runs (144 to 145 atoms): 1,214 to 1,276 s each on 16 vCPUs (AMD EPYC).", "HSE06 single point with a core hole, in VASP, from a semilocal warm-up, 9 runs (144 to 145 atoms): 953 to 1,914 s each on 16 vCPUs (AMD EPYC, Intel Xeon).", "PBEsol single points without a core hole and with each, in VASP, from a semilocal warm-up, 4 runs (144 to 145 atoms): 208 to 577 s each on 16 vCPUs (AMD EPYC).", "PBEsol single point without a core hole, in VASP, from a semilocal warm-up (144 atoms): 122 s on 16 vCPUs (AMD EPYC)."]}